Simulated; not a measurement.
{"formula": "NH4La(SO4)2", "space_group": "P2_1/m", "property": "effective masses", "method": {"name": "r²SCAN without spin–orbit coupling or phonons, as the bare bands' conductivity masses, averaged over each edge's carriers at 300 K", "program": "The DFT code and BoltzTraP2 26.3.1"}, "notes": ["A carrier's mass is the harmonic mean over directions.", "The distance to the next band is the least at one k-point, among the states within 0.1 eV of the edge.", "A density-of-states mass gives the effective density of states at 300 K, and can lie under the conductivity mass where a band isn't parabolic.", "Values are capped at 50 mₑ. A heavier mass is only rough, and the interpolation's noise can make it far too light.", "Coordinates of k are in the reciprocal axes of the conventional cell.", "The remaining notes are on the crystal's structure and ground state.", "The gap in r²SCAN is typically 20 to 30% too narrow, by our tests."], "caution": "Some of these results are doubtful; see the notes after them.", "structure": {"cell": {"a": 7.118, "b": 5.442, "c": 9.283, "beta": 98.46}, "sites": [["N", "2e", 0.1899, 0.25, 0.2043], ["H", "2e", 0.182, 0.25, 0.3134], ["H", "2e", 0.3306, 0.25, 0.1886], ["H", "4f", 0.1221, 0.0982, 0.1571], ["La", "2e", 0.2992, 0.25, 0.726], ["S", "2e", 0.6943, 0.25, 0.0702], ["S", "2e", 0.7768, 0.25, 0.5675], ["O", "2e", 0.566, 0.25, 0.9316], ["O", "2e", 0.5866, 0.25, 0.1972], ["O", "2e", 0.5962, 0.25, 0.6276], ["O", "2e", 0.9364, 0.25, 0.6894], ["O", "4f", 0.1852, 0.5268, 0.9178], ["O", "4f", 0.2127, 0.5267, 0.521]], "relaxed_in": "r²SCAN", "starting_structure": "a calculated one from the Materials Project"}, "values": {"electron_mass_mₑ": "over 50", "electron_masses_by_direction_mₑ": {"along b": "over 50", "at 19° from [101]": "over 50", "at 3° from [10−1]": "over 50"}, "electron_density_of_states_mass_mₑ": "over 50", "conduction_bottom_at": "zone-boundary point k = (0.5, 0, −0.5)", "distance_to_the_next_conduction_band_eV": 0.0, "hole_mass_mₑ": 12, "hole_masses_by_direction_mₑ": {"at 22° from [101]": 8.9, "along b": 12, "at 7° from [10−1]": 16}, "hole_density_of_states_mass_mₑ": 9.4, "effective_density_of_valence_states_at_300_K_per_cm3": 7.2e+20, "valence_top_at": "zone-boundary point k = (0.5, 0, 0)", "distance_to_the_next_valence_band_eV": 0.0}, "ground_state": {"method": "r²SCAN", "program": "dft", "energy_above_hull_meV_per_atom": 0, "magnetic_order": "none"}, "notes_on_the_results": {"notes": ["The conduction band comes within 0.02 eV of its bottom at the zone-boundary point k = (0.5, 0, 0) too.", "Electrons, whose edge lies at the zone-boundary point k = (0.5, 0, −0.5): 64 mₑ along b, 220 at 19° from [101] and 380 at 3° from [10−1], with a harmonic mean of 130. Their band comes within 0.02 eV of that edge at the zone-boundary point k = (0.5, 0, 0), where the gap counts as direct. Their density-of-states mass, with all bands and valleys, is 54 mₑ. At the edge's own wavevector, the next band lies 0.01 eV higher. Among the states within 0.1 eV of the edge, that vertical distance falls to zero.", "HSE06 puts the conduction bottom at Γ, so the electrons' masses may differ from these."], "on_the_method": {"known_error": "We have no test on bands as narrow as its electrons' and holes', whose masses depend strongly on the functional, and whose real carriers often hop as small polarons."}}, "run_times": {"this_property": ["r²SCAN single point with band energies, 4 runs (32 atoms, 36 k-points): from 11 s (bands at 48 k-points) to 33 s (bands at 320 k-points) on 16 vCPUs (AMD EPYC), summing to 98 s.", "r²SCAN single point with band energies (32 atoms, 36 k-points, bands at 1 k-point): 13 s on 4 vCPUs (AMD EPYC).", "BoltzTraP2, band interpolation and Boltzmann transport (32 atoms, 23 bands, 291 irreducible k-points): 6 s on 4 vCPUs (Intel Xeon).", "Together these used 27 vCPU-minutes."]}}